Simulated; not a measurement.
{"formula": "Li2GeO3", "space_group": "Cmc2_1", "property": "the optical frequencies, with the atoms that move in each", "method": {"name": "lattice dynamics at Γ, starting from the crystal as relaxed in r²SCANh", "program": "our DFT code", "run_in": "r²SCANh", "as_run": ["Our DFT code calculated the vibrations at Γ by perturbation theory in r²SCANh, for the relaxed crystal. The force constants come from a coarser k-mesh than usual, and are corrected by the change that r²SCAN shows between the two."], "in_general": "The harmonic frequencies at the zone centre of the primitive cell are calculated in the ground state's own method and magnetic order, for a metal or an insulator. They leave out the longitudinal shift, anharmonicity and the rest of the zone, so they can't show that a crystal is stable. Against 15 or more crystals' measurements, r²SCAN's and HSE06's highest frequency was typically 2 or 3% off, more if soft. Our DFT code gives the force constants, or VASP the forces on displaced atoms, from which our own scripts take them. The scripts impose the crystal's symmetry and the acoustic sum rule, and find the modes."}, "notes": ["Our DFT code calculated the vibrations at Γ by perturbation theory in r²SCANh, for the relaxed crystal. The force constants come from a coarser k-mesh than usual, and are corrected by the change that r²SCAN shows between the two."], "values": {"lowest_optical_vibration_at_Γ_in_cm⁻¹": 158, "highest_vibration_at_Γ_without_the_longitudinal_shift_in_cm⁻¹": 825}, "structure": {"cell": {"a": 9.563, "b": 5.435, "c": 4.835}, "sites": [["Li", "8b", 0.1757, 0.158, 0], ["Ge", "4a", 0, 0.3209, 0.4915], ["O", "4a", 0, 0.3662, 0.8619], ["O", "8b", 0.153, 0.1815, 0.3977]], "relaxed_in": "r²SCANh", "starting_structure": "a measured one from the Crystallography Open Database"}, "notes_on_the_results": {"notes": ["Optical vibrations at Γ in cm⁻¹, each with the element that has the largest share of its kinetic energy: 158 (62% Ge), 176 (52% Ge), 244 (88% O), 255 (86% O), 260 (72% Ge), 270 (37% O), 291 (54% O), 300 (63% O), 309 (76% O), 330 (52% O), 349 (70% Li), 370 (66% Li), 370 (87% Li), 375 (57% O), 397 (73% O), 403 (64% O), 415 (71% O), 441 (75% Li), 457 (77% Li), 465 (84% Li), 502 (76% Li), 503 (52% O), 508 (91% Li), 509 (48% Li), 509 (76% Li), 510 (91% Li), 573 (80% O), 697 (93% O), 739 (88% O), 812 (98% O), 824 (79% O), 824 (79% O), 825 (91% O). In a polar crystal these are the transverse frequencies.", "Each element's frequency in cm⁻¹, if one of its atoms moved in every primitive cell, all in step, with the other atoms held, as a root mean square over sites and directions: Li 427, Ge 369 and O 524. The root mean square of all the frequencies at Γ, with the three acoustic ones as zero, is 470 cm⁻¹."]}, "run_times": {"this_calculation": ["Our DFT code, r²SCANh DFPT Γ-point phonons with their ground state (12 atoms, 36 k-points): 6.1 min on 16 vCPUs (AMD EPYC).", "Our DFT code, r²SCAN DFPT Γ-point phonons with their ground state (12 atoms, 36 k-points): 2.8 min on 4 vCPUs (Intel Xeon).", "Our DFT code, r²SCAN DFPT Γ-point phonons with their ground state (12 atoms, 96 k-points): 1.7 min on 16 vCPUs (AMD EPYC).", "Together these used 2.3 vCPU-hours."]}}